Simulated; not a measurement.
{"formula": "VMoO5", "space_group": "P4/n", "property": "relaxed structure and formation energy", "method": {"name": "r²SCAN+U+rVV10 (U = 1 eV on V and 2.7 eV on Mo)", "program": "dft", "known_error": "On oxides and halides with a U in our tests, it missed measured formation enthalpies by 0.03 eV per atom and volumes by 2% on average. Its competing phases and elements may have used one too. Put on one zero, their energies agreed within 0.13 meV per atom in nine of ten, but about one magnetic run in fifty ended in another state."}, "notes": ["The hull is built from a list of measured and predicted phases of these elements, in the same method. Most of those were relaxed by a learned potential and then loosely by DFT, which in a few left the potential's cell as it was.", "The energies of the metals with a U, and of O₂, F₂ and Cl₂, each have a shift that is fitted to measured formation enthalpies.", "A label such as O1 counts that element's sites, in the structure's order.", "The formation energy is relative to V's fitted energy, Mo's fitted energy and O₂'s fitted energy.", "A real form can lie above another if it is made at high pressure or temperature. DFT can also misrank two forms, as r²SCAN puts rutile above anatase, and hcp Co above bcc.", "In our tests on six oxides and oxyhalides of Ti or V with one d electron, the gap in r²SCAN with a U was 0.1 to 0.7 eV too narrow in three, but about 0.8 too wide in the three whose measured gaps are only 0.1 to 0.2 eV.", "r²SCAN+U+rVV10 can choose the wrong magnetic order, or give one to a crystal that really has none.", "A U can give moments to a compound with one d electron that really has none, as it does the metal SrVO₃, and VO₂, whose ions really pair."], "caution": "Some of these results are doubtful; see the notes after them.", "values": {"formation_energy_eV_per_atom": -2.126, "energy_above_hull_meV_per_atom": 21, "band_gap_eV": 1.81, "gap_is_direct": true, "least_direct_gap_eV": 1.81, "density_g_per_cm3": 4.25, "volume_Å3_per_atom": 12.66, "magnetic_order": "antiferromagnetic", "kind_of_order_is_decided_in_this_method": true, "net_moment_μB_per_formula_unit": 0.0, "dimensions_of_bonding": 3, "is_polar": false, "nearest_neighbours_Å": {"V–O": 1.61, "Mo–O": 1.76}, "neighbours": {"V": "5 O (1 at 1.61 and 4 at 1.96 Å) [VO₅ square pyramid; 1 more O at 2.52 Å]", "Mo": "4 O at 1.76 Å [MoO₄ tetrahedron]", "O1": "1 V at 1.61 Å", "O2": "1 Mo at 1.76 Å and 1 V at 1.96 Å (Mo–O–V 147°)"}, "shortest_distances_of_other_pairs_Å": {"V–Mo": 3.57}, "lowest_mixture_of_other_formulas": [{"formula": "MoO3", "space_group": "P2_1/c", "share_of_atoms": 0.571, "formation_energy_eV_per_atom": -1.884}, {"formula": "VO2", "space_group": "P2_1/c", "share_of_atoms": 0.429, "formation_energy_eV_per_atom": -2.473, "structure_is_from": "our own calculations"}], "energy_above_that_mixture_meV_per_atom": 10}, "measured": ["Measured at an unlisted temperature: a = 6.608 Å and c = 4.265 Å (Acta Chemica Scandinavica 20, 722, 1966; COD 1535988). The relaxed volume is 4.9% smaller. In the measured cell, the relaxed fractional coordinates put every atom within 0.09 Å of its measured place.", "Measured: band gap 1.6 eV (photoacoustic spectroscopy).", "Measured: optical gap 0.9 eV (direct allowed extrapolation, lower of two edges, photoacoustic spectroscopy).", "Measured: optical gap 0.9 eV (direct allowed plot, lower of two edges, photoacoustic spectroscopy).", "Measured: volume 13.30 Å³/atom (diffraction)."], "structure": {"origin_choice": 2, "cell": {"a": 6.552, "c": 4.127}, "sites": [["V", "2c", 0.25, 0.25, 0.3434], ["Mo", "2a", 0.25, 0.75, 0], ["O", "2c", 0.25, 0.25, 0.7325], ["O", "8g", 0.0367, 0.6911, 0.7563]], "relaxed_in": "r²SCAN+U+rVV10 (U = 1 eV on V and 2.7 eV on Mo)", "before_relaxation": {"source": "a measured one from the Crystallography Open Database", "space_group": "P4/n", "origin_choice": 2, "cell": {"a": 6.608, "c": 4.265}, "sites": [["V", "2c", 0.25, 0.25, 0.3395], ["Mo", "2a", 0.25, 0.75, 0], ["O", "2c", 0.25, 0.25, 0.7327], ["O", "8g", 0.0377, 0.7034, 0.7597]]}}, "notes_on_the_results": {"notes": ["DFT reaches this structure both by itself and after a learned potential has taken the relaxation's first steps. No distortion of lower symmetry was looked for, except any that an order of spins or orbitals brings, so the crystal may be unstable against one.", "Through its 5 O, V shares corners with 4 Mo. Through its 4 O, Mo shares corners with 4 V.", "The strongest bonds, judged by their lengths, form layers, but the longer bonds between those add up to enough for the network to count as three-dimensional. They wouldn't if all were about 0.1 Å longer, so calling it three-dimensional says little about how firmly the layers hold.", "The crystal lies 21 meV per atom above another structure of this formula, one from our own calculations in space group P4/n too but with its atoms arranged differently. That structure has a formation energy of −2.147 eV per atom and 12.5 Å³ per atom, and is listed with 14 atoms in its primitive cell. On its own mesh of k-points, that structure's gap is 1.5 eV in r²SCAN+U+rVV10 (a full calculation may find another magnetic order, and a gap that differs by about 1 eV).", "The MoO₃ in the mixture lies 26 meV per atom below a measured form, which is in space group Pnma (COD 9014987).", "The relaxed crystal is itself among the listed phases, one from the Materials Project, and the Materials Project or the COD lists a sample in its space group.", "Occupations of the d shells' natural orbitals, out of 1 for each spin, with U = 2.7 eV on Mo and 1 eV on V: V, majority 0.94, 0.36, 0.30 × 2, 0.23 and minority 0.31, 0.24 × 2, 0.23, 0.08; Mo, 0.42, 0.39 × 2, 0.38, 0.37 in both spins.", "The electrons with a U may settle in several states, and this is the lowest that a search found in this cell.", "The band gap is direct, at M. The valence bands are as high at a point near k = (0.5, 0.5, 0.25), to within 0.01 eV. Here k is in the reciprocal axes of the conventional cell."]}, "run_times": {"relaxation_and_ground_state": ["r²SCAN+U+rVV10 single point, 12 runs (14 atoms): from 7 s (48 k-points, light settings) to 14 s (48 k-points, spin-polarised, light settings) on 4 vCPUs (AMD EPYC), summing to 2.2 min.", "r²SCAN+U+rVV10 single point, 8 runs (spin-polarised): from 6 s (28 atoms, 36 k-points, light settings) to 24 s (28 atoms, 32 k-points, light settings) on 16 vCPUs, summing to 90 s.", "r²SCAN+U+rVV10 search for the lowest filling of the orbitals, 3 runs (14 atoms, 16 k-points, spin-polarised, light settings): 12 to 27 s each on 4 vCPUs (AMD EPYC), summing to 63 s.", "r²SCAN+U+rVV10 relaxation, 3 runs (14 atoms, spin-polarised): from 6 s (48 k-points, 2 steps) to 17 s (48 k-points, 9 steps) on 16 vCPUs (AMD EPYC), summing to 30 s.", "r²SCAN+U+rVV10 single point with band energies, 3 runs (14 atoms, 192 k-points, spin-polarised): from 11 s (bands at 16 k-points) to 12 s (bands at 11 k-points) on 16 vCPUs (AMD EPYC), summing to 35 s.", "Together these used 54 vCPU-minutes."]}}